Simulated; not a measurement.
{"material": "C2/m Ni₃Sn₄(100) on P4/mmm FePd(001)", "family": "joints between two conductors", "design": {"substrate": "FePd", "film": "Ni3Sn4", "fit": 1}, "method": "One abrupt interface between two stoichiometric slabs in vacuum, at 0 K, with the film strained to the substrate. Indices are on the axes of each space group's standard setting. Each crystal was relaxed beforehand in r²SCAN+rVV10 in VASP. The learned potential PET-MAD ranked its faces and endings, and with D3 chose the arrangement, and but for magnetic metals and some other magnets set the film's thinning and inner displacements and each slab's far face, which DFT holds as they are. r²SCAN+rVV10 in our DFT code (PAW, 480 eV, dipole correction) relaxed up to 6 Å on each side of the interface, and the same atoms of each slab alone, for up to three pairs of endings. The values are those of the pair with the highest work of separation less the cost of its two cuts, which is the potential's less what the bare slabs gain in DFT.", "check_against_measurements": {"summary": "The works were compared with published values for 30 pairs. The 6 pairs of solid elements, whose values rest on estimated surface energies, were 0.27 J/m² off (root mean square), but the 24 of a metal on a carbide, nitride or boride, mostly measured as liquid drops and then raised by 28% (the median by which the solid metals' calculated surface energies exceed their liquids' measured surface tensions), were 1.3 J/m² too high on average, and their differences hardly beat predicting none (1.15 against 1.26 J/m²). The work functions of 41 faces, nearly all of elements, were 0.31 eV off, and 0.11 eV too low on average. Works between other compounds, and the distance, are unchecked. About a fifth of the library was added after this comparison: most of its magnets, ordered alloys and semimetals, every crystal of over 24 atoms, and those with Pr, Nd or a noble gas.", "properties": {"work of separation": {"bar": "missed, with an error in a change of 1.18 J/m², against a bar of 0.45 and 1.44 for predicting no change", "least_change_taken_as_resolved": "1.45 J/m²"}, "contact potential": {"bar": "missed, with an error in a change of 0.41 eV, against a bar of 0.30 and 0.82 for predicting no change", "least_change_taken_as_resolved": "0.45 eV"}}}, "warnings": ["r²SCAN often makes a magnetic metal's moments too large, as it may FePd's.", "Nothing tests how far the two crystals would react in time, or whether this interface could be grown. Other faces, endings or oxygen contents can give very different values."], "caution": "Some of these results are doubtful; see the notes after them.", "substrate": {"formula": "FePd", "space_group": "P4/mmm", "lattice_lengths_A": [2.7, 2.7, 3.721], "face": "(001)", "cells_in_the_ending": 1, "outer_planes_before_relaxing": "Fe, Pd at 1.9 Å", "on_the_relaxed_bare_face": "each element's outermost atom lies at a depth of 0.0 Å for Fe and 1.8 Å for Pd", "bare_work_function_eV": 4.46}, "film": {"formula": "Ni3Sn4", "space_group": "C2/m", "lattice_lengths_A": [12.135, 4.041, 5.201], "face": "(100)", "cells_in_the_ending": 1, "outer_planes_before_relaxing": "Ni, Sn at 0.8 Å, Sn at 2.0 Å, Ni at 2.5 Å", "on_the_relaxed_bare_face": "each element's outermost atom lies at a depth of 0.0 Å for Ni and 0.4 Å for Sn", "note": "The lattice lengths are the unstrained crystal's, and the bare levels the strained film's.", "bare_work_function_eV": 4.45}, "fit": "2 cells of Ni₃Sn₄(100) on 6 of FePd(001), with [001] along [100], in 43.7 Å² and 76 atoms; the film is strained by +3.8% and +0.2% in the plane and −1.6% along its normal", "values": {"work_of_separation_J_per_m2": 3.24, "shortest_distance_across_A": 2.32, "contact_potential_eV": -0.0}, "standard_errors": {"work_of_separation_J_per_m2": 0.08, "contact_potential_eV": 0.05, "shortest_distance_across_A": 0.04}, "definitions": {"work_of_separation_J_per_m2": "The energy to part the interface into two relaxed slabs, with the film still strained.", "shortest_distance_across_A": "The shortest distance between an atom of the substrate and one of the film.", "contact_potential_eV": "The film's work function less the substrate's, on the bare faces that join.", "standard_errors": "Rough allowances for tied endings, a field in a slab, charge in r²SCAN's bands or a semimetal's gap on the k-mesh. They aren't statistical, and leave out the method's own error."}, "search": ["the learned potential PET-MAD, with D3's dispersion, relaxed 48 placings of 6 pairs of endings, and has a work of separation of 3.94 J/m² for this one", "FePd ends, before relaxing and in one cell of its face, in Fe, Pd at 1.9 Å", "Ni₃Sn₄ ends, before relaxing and in one cell of its face, in Ni, Sn at 0.8 Å, Sn at 2.0 Å, Ni at 2.5 Å", "the potential has no spin, and was given Cr in place of Fe", "in the search, magnetic FePd kept its bulk's structure throughout"], "other_endings": ["in the same DFT with Ni₃Sn₄ ending in Sn, Ni at 0.5 Å, Ni at 1.3 Å, Sn at 1.8 Å, which ranks 0.07 J/m² behind: contact potential −0.10 eV and work of separation 3.07 J/m², with a bare work function of 4.36 eV for Ni₃Sn₄ and Ni–Fe nearest across (its joined cell's furthest atom, of Ni, moved 2.37 Å; less sure, for a rearranged joined cell and the start of a reaction or of mixing)", "in the same DFT with Ni₃Sn₄ ending in Sn, Ni at 0.8 Å, Sn at 1.7 Å, Sn at 2.9 Å, which ranks 0.58 J/m² behind: contact potential −0.11 eV and work of separation 2.56 J/m², with a bare work function of 4.34 eV for Ni₃Sn₄ and Ni–Fe nearest across (its joined cell's furthest atom, of Sn, moved 0.38 Å)", "another pair of endings ties with the first, in this ranking or in the potential's alone, so its values could have come first"], "bonding": "shortest distance across 2.32 Å (Ni–Fe, the film's atom first); contacts within 1.17 times their covalent radii and 0.7 Å of both atoms' shortest: Ni–Fe 18.3 per nm² at 2.32–2.47 Å, Sn–Fe 9.1 per nm² at 2.57–2.89 Å", "magnetism": ["bulk FePd is ferromagnetic, with 3.2 µB on Fe and 3.5 µB for each formula unit, which came lowest from 6 collinear starts in VASP's r²SCAN before it was relaxed, by 87 meV for each magnetic atom; longer and non-collinear orders weren't tried, and the real crystal's may differ", "in our DFT code's spheres, which differ from VASP's, its magnetic atoms nearest the interface have 3.0 to 3.2 µB on Fe, against 3.3 µB on Fe at the bare face; inside the slab they have 3.2 µB on Fe", "with spins started as in the bulk, the joined cell has 84.6 µB, and its parts 84.0"], "moments_of_the_structures_atoms_bohr_magnetons": [0.28, 3.31, 0.38, 3.25, 0.38, 3.25, 0.33, 3.22, 0.28, 3.31, 0.38, 3.25, 0.38, 3.25, 0.39, 3.19, 0.28, 3.31, 0.38, 3.25, 0.38, 3.25, 0.33, 3.19, 0.28, 3.31, 0.38, 3.25, 0.37, 3.28, 0.39, 3.07, 0.27, 3.31, 0.38, 3.25, 0.37, 3.25, 0.4, 3.08, 0.28, 3.31, 0.38, 3.25, 0.37, 3.26, 0.39, 3.05, 0.0, 0.0, 0.0, 0.0, 0.0, -0.0, 0.01, 0.0, -0.0, 0.0, -0.02, -0.0, -0.03, 0.69, 0.0, 0.0, 0.0, -0.0, 0.0, -0.0, 0.01, 0.0, 0.0, 0.02, -0.01, -0.0, -0.02, 0.7], "structure": {"cell_A": [[5.4, 0.0, 0.0], [0.0, 8.1, 0.0], [0.0, 0.0, 38.4]], "symbols": "Pd Fe Pd Fe Pd Fe Pd Fe Pd Fe Pd Fe Pd Fe Pd Fe Pd Fe Pd Fe Pd Fe Pd Fe Pd Fe Pd Fe Pd Fe Pd Fe Pd Fe Pd Fe Pd Fe Pd Fe Pd Fe Pd Fe Pd Fe Pd Fe Sn Sn Ni Ni Sn Sn Ni Sn Sn Ni Ni Sn Sn Ni Sn Sn Ni Ni Sn Sn Ni Sn Sn Ni Ni Sn Sn Ni", "substrate_atoms": 48, "positions_from_the_learned_potential_A": [[1.35, 1.35, 6.73], [0.0, 0.0, 8.59], [1.35, 1.35, 10.45], [0.0, 0.0, 12.31], [1.35, 1.35, 14.17], [0.0, 0.0, 16.03], [1.35, 1.35, 17.89], [0.0, 0.0, 19.75], [1.35, 4.05, 6.73], [0.0, 2.7, 8.59], [1.35, 4.05, 10.45], [0.0, 2.7, 12.31], [1.35, 4.05, 14.17], [0.0, 2.7, 16.03], [1.35, 4.05, 17.89], [0.0, 2.7, 19.75], [1.35, 6.75, 6.73], [0.0, 5.4, 8.59], [1.35, 6.75, 10.45], [0.0, 5.4, 12.31], [1.35, 6.75, 14.17], [0.0, 5.4, 16.03], [1.35, 6.75, 17.89], [0.0, 5.4, 19.75], [4.05, 1.35, 6.73], [2.7, 0.0, 8.59], [4.05, 1.35, 10.45], [2.7, 0.0, 12.31], [4.05, 1.35, 14.17], [2.7, 0.0, 16.03], [4.05, 1.35, 17.89], [2.7, 0.0, 19.75], [4.05, 4.05, 6.73], [2.7, 2.7, 8.59], [4.05, 4.05, 10.45], [2.7, 2.7, 12.31], [4.05, 4.05, 14.17], [2.7, 2.7, 16.03], [4.05, 4.05, 17.89], [2.7, 2.7, 19.75], [4.05, 6.75, 6.73], [2.7, 5.4, 8.59], [4.05, 6.75, 10.45], [2.7, 5.4, 12.31], [4.05, 6.75, 14.17], [2.7, 5.4, 16.03], [4.05, 6.75, 17.89], [2.7, 5.4, 19.75], [2.42, 4.12, 31.67], [0.15, 2.09, 30.78], [2.89, 2.09, 29.98], [1.28, 4.12, 29.29], [4.05, 4.12, 28.87], [1.58, 2.09, 27.68], [0.16, 4.12, 26.83], [4.11, 6.14, 26.05], [1.76, 4.13, 24.91], [4.39, 4.12, 24.35], [2.85, 6.13, 23.61], [0.2, 2.21, 23.13], [3.47, 4.1, 21.88], [1.44, 1.38, 21.19], [2.42, 0.07, 31.67], [0.15, 6.14, 30.78], [2.89, 6.14, 29.98], [1.28, 0.07, 29.29], [4.05, 0.07, 28.87], [1.58, 6.14, 27.68], [0.16, 0.07, 26.83], [4.11, 2.1, 26.05], [1.73, 0.06, 24.83], [4.45, 0.07, 24.42], [2.85, 2.11, 23.62], [0.17, 6.04, 23.11], [3.66, 0.1, 22.05], [1.52, 6.71, 21.2]], "relaxed_positions_A": [[1.35, 1.35, 6.73], [0.0, 0.0, 8.59], [1.35, 1.35, 10.45], [0.0, 0.0, 12.31], [1.35, 1.35, 14.17], [0.0, 0.01, 16.03], [1.33, 1.36, 17.92], [-0.03, -0.02, 19.81], [1.35, 4.05, 6.73], [0.0, 2.7, 8.59], [1.35, 4.05, 10.45], [0.0, 2.7, 12.31], [1.35, 4.05, 14.17], [0.01, 2.71, 16.01], [1.33, 4.05, 17.93], [-0.08, 2.77, 19.86], [1.35, 6.75, 6.73], [0.0, 5.4, 8.59], [1.35, 6.75, 10.45], [0.0, 5.4, 12.31], [1.35, 6.75, 14.17], [0.01, 5.39, 16.01], [1.33, 6.74, 17.91], [-0.06, 5.35, 19.88], [4.05, 1.35, 6.73], [2.7, 0.0, 8.59], [4.05, 1.35, 10.45], [2.7, 0.0, 12.31], [4.05, 1.35, 14.17], [2.7, 0.01, 16.05], [4.07, 1.37, 17.9], [2.75, -0.01, 19.58], [4.05, 4.05, 6.73], [2.7, 2.7, 8.59], [4.05, 4.05, 10.45], [2.7, 2.7, 12.31], [4.05, 4.05, 14.17], [2.7, 2.71, 16.04], [4.07, 4.05, 17.88], [2.75, 2.77, 19.69], [4.05, 6.75, 6.73], [2.7, 5.4, 8.59], [4.05, 6.75, 10.45], [2.7, 5.4, 12.31], [4.05, 6.75, 14.17], [2.7, 5.39, 16.04], [4.08, 6.73, 17.88], [2.76, 5.34, 19.65], [2.32, 4.13, 31.68], [0.05, 2.1, 30.78], [2.79, 2.1, 29.98], [1.18, 4.13, 29.29], [3.95, 4.13, 28.87], [1.48, 2.1, 27.69], [0.06, 4.12, 26.84], [3.99, 6.14, 26.03], [1.63, 4.12, 24.87], [4.34, 4.12, 24.35], [2.78, 6.13, 23.61], [0.1, 2.18, 23.02], [3.24, 4.14, 21.94], [1.48, 1.41, 21.09], [2.32, 0.08, 31.68], [0.05, 6.15, 30.78], [2.79, 6.15, 29.98], [1.18, 0.08, 29.29], [3.95, 0.08, 28.87], [1.48, 6.15, 27.69], [0.06, 0.07, 26.84], [3.99, 2.1, 26.02], [1.62, 0.08, 24.81], [4.35, 0.08, 24.42], [2.78, 2.13, 23.58], [0.09, 6.08, 23.03], [3.51, 0.08, 22.03], [1.55, 6.69, 21.11]], "largest_force_eV_per_A": 0.056}, "notes_on_the_results": {"warnings": ["Alone, the slab of Ni₃Sn₄ has rearranged, moving an atom of Ni by 2.5 Å. Its bare levels are that slab's, and the work is measured against it."]}, "run_times": ["structure search with the learned potential PET-MAD and D3 (76 atoms): 171 s on 16 vCPUs (AMD EPYC).", "r²SCAN+rVV10 relaxation of a slab in our DFT code, 7 runs (28 to 76 atoms): 47 to 2,445 s each on 16 vCPUs (Intel Xeon).", "r²SCAN+rVV10 single point of a slab in our DFT code, 7 runs (28 to 76 atoms): 37 to 1,074 s each on 16 vCPUs (Intel Xeon)."]}